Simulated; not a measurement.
{"property": "how strain changes a hop's barrier", "host": "rhombohedral LaAlO3", "formula": "LaAlO3", "defect": "an interstitial C", "symbol": "C_i", "method": "Plane-wave PAW DFT, in a supercell of 160 sites with one k-point away from Γ, Gaussian smearing of 0.01 eV and no symmetry, at 0 K and without vibrations, dispersion or spin–orbit coupling. The starts are the lowest form and the highest saddle of the lowest path for long-range travel that a search with elastic bands had found in r²SCAN, without strain and with an older build. r²SCAN relaxed the atoms to 0.005 eV/Å without strain, and to 0.01 at each strain of the series. The saddle, to twice those forces, came from a minimum-mode search that tested its curvature and order once but not its ends, and was mostly followed by relaxations across that mode and our own Newton steps along it. HSE06 and PBEsol each moved the atoms again, without strain. Each method has its own lattice and elastic constants, and its cutoff's middle is 570 eV in r²SCAN, 510 eV in HSE06 and 510 eV in PBEsol. Each relaxed cell was searched for lower electronic states. A strained one starts from the unstrained structure and magnetic order, so another form may come lower under strain. Dipoles come from the stress less the perfect supercell's, averaged over the defect's own symmetry. Charged formation energies have Kumagai and Oba's correction, with r²SCAN's static permittivity and its slope in the strain. Their dipoles take the band edge's own slope, in place of the program's estimated offset. A barrier is a plain difference of energies.", "known_error": "This kind missed its check against measurements. The main methods missed five measured migration volumes, all small, by 93% of their mean size on average. Only one was in a host with a gap, germanium, where r²SCAN has the right sign but over twice the size. No saddle's anisotropy was checked. A migration volume can depend on the supercell's size, mostly in oxides and Ge. In r²SCAN a larger supercell changed 13 of 77 migration volumes by over 10% and 0.5 Å³, with a median of 19% among those. Ten of them were among the 32 in oxides, and two among the five in Ge.", "definitions": "Strain and stress are positive in tension. The conventional cell's a lies along x and its b in the plane of x and y, and tensors are listed as xx, yy, zz, yz, xz and xy. The elastic dipole is minus the formation energy's slope in the strain, with the atoms' chemical potentials fixed. The relaxation volume is that energy's slope in the pressure, where 1 Å³ is 6.24 meV/GPa. It's the crystal's change of volume at a fixed number of sites. An atom's listed neighbours are only its nearest, and may leave out bonds that are over about a tenth longer. A charged defect's values depend on where its electrons go, and have the Fermi level tied to the valence band's top unless they name the conduction band. Where a strain splits either edge, dipoles and slopes take its mean. The barrier is the saddle's energy over the lowest form's, which needn't lie beside it, and leaves out the defect's formation. The migration dipole is the saddle's less the mean over the lowest form's orientations, and a positive migration volume means that pressure raises the barrier. Under biaxial strain the crystal is a film on the named plane with a free face, and under uniaxial stress a bar along the named direction with free sides, both by linear elasticity. Slopes are for the printed orientation under each equivalent plane or direction. The series takes at each sign the one that lowers the energy most, as if the defect could turn, and does so for the form and the saddle separately, so it gives the easiest copy of this hop, which needn't be enough for long-range travel. The barrier's slopes hold only while a strain splits the lowest form's orientations by less than kT.", "notes": ["This host's stress is far from linear in a strain of 1%, so its elastic constants, and the volumes and slopes that rest on them, are rough.", "Another saddle on the path lay within 0.15 eV of this one, and could become the highest under strain.", "Another path's top lay within 0.15 eV of this saddle, and could come lower under strain.", "This charge needn't be the stable one at a given Fermi level.", "Without strain, one such path runs only within one plane, or any equivalent one, and the search found none as low that spreads further.", "At a uniaxial strain of +1% in r²SCAN, the lowest form may have changed its form, as its energy is 18 meV higher than the stresses account for.", "The series has no value for the lowest form at a biaxial strain of -2%, since the whole supercell distorted, so the strained host may not be stable around it.", "In r²SCAN even the far atoms around the saddle moved by a mean 0.11 Å, so its dipole probably depends on the supercell.", "At a uniaxial strain of +1% in r²SCAN, the saddle may have changed its form, as an atom moved 0.16 Å and its energy is 17 meV higher than the stresses account for.", "The series has no value for the saddle at a biaxial strain of -2%, since the whole supercell distorted, so the strained host may not be stable around it."], "host_crystal": {"space_group": "R-3c", "a_b_c_Å": {"r²SCAN": [5.369, 5.369, 13.111], "HSE06": [5.359, 5.359, 13.07], "PBEsol": [5.354, 5.354, 13.05]}, "volume_per_atom_Å3": {"r²SCAN": 10.91, "HSE06": 10.83, "PBEsol": 10.8}, "bulk_modulus_GPa": {"r²SCAN": 200, "HSE06": 200, "PBEsol": 195}, "elastic_constants_in_r²SCAN_GPa": {"C11": 335, "C12": 164, "C13": 95, "C14": 47, "C24": -47, "C33": 427, "C44": 114, "C56": 47, "C66": 86}, "band_gap_eV": {"r²SCAN": 4.39, "HSE06": 5.46, "PBEsol": 3.94}, "gap_under_pressure_meV_per_GPa": {"r²SCAN": -5.9, "HSE06": -9.1, "PBEsol": -7.3}}, "lowest_form": {"charge": 4, "net_spin_μB": 0, "structure_in_r²SCAN": {"point_group_within_0.1_Å": "1", "in_words": "One C lies between the sites, with 3 O at 1.27 to 1.28 Å and 2 La at 2.56 Å. The host's other largest moves are O by 0.72 Å, O by 0.71 Å, La by 0.48 Å and La by 0.48 Å.", "nearest_atoms_Å": ["C 0.00 0.00 0.00", "O -0.91 -0.52 0.73", "O 0.43 1.17 0.31", "O 0.42 -0.68 -1.00", "La -0.98 1.38 -1.92", "La 2.37 -0.56 0.80"]}, "Bader_charges_and_volumes_in_r²SCAN": "C +2.27 e and 2.4 Å³; the perfect host's Al +2.60 e and 3.0 Å³; the perfect host's La +2.14 e and 16.6 Å³; the perfect host's O -1.58 e and 11.6 Å³", "elastic_dipole_eV": {"r²SCAN": [29.9, 19.4, 33.6, -7.3, 6.9, -5.1], "HSE06": [29.7, 18.5, 34.3, -7.5, 6.9, -5.6], "PBEsol": [27.6, 16.3, 32.7, -7.2, 7.7, -6.4]}, "relaxation_volume_Å3": {"r²SCAN": 22.0, "HSE06": 21.9, "PBEsol": 20.8}, "relaxation_volume_with_the_Fermi_level_at_the_conduction_band_Å3": {"r²SCAN": 18.2, "HSE06": 16.1, "PBEsol": 16.1}}, "saddle": {"charge": 4, "net_spin_μB": 0, "structure_in_r²SCAN": {"point_group_within_0.1_Å": "1", "in_words": "One C lies between the sites, with 3 O at 1.30 to 1.36 Å, 1 Al at 2.08 Å, 1 La at 2.55 Å and 1 La at 2.77 Å. One O has 1 C at 1.30 Å, 1 La at 2.44 Å and 1 La at 2.70 Å, and lies 0.67 Å from a site of O, which in the perfect crystal has 6 neighbours at a mean 2.42 Å. The host's other largest moves are O by 1.09 Å, O by 0.66 Å, Al by 0.51 Å and La by 0.49 Å.", "nearest_atoms_Å": ["O 0.42 0.33 0.37", "C -0.42 -0.33 -0.37", "O -0.68 -1.60 -0.14", "O -1.61 0.34 -0.39", "O 0.82 -0.35 -1.81", "Al -1.27 -0.29 1.52", "La 1.59 1.32 2.28", "La -1.43 -0.30 -2.71", "La 1.75 -2.00 -0.01"]}, "Bader_charges_and_volumes_in_r²SCAN": "C +1.98 e and 2.7 Å³; O -1.40 e and 10.0 Å³", "elastic_dipole_eV": {"r²SCAN": [28.3, 16.3, 52.8, 4.1, 8.7, -3.2], "HSE06": [28.6, 13.1, 55.0, 4.8, 8.3, -2.7], "PBEsol": [27.1, 10.3, 53.6, 4.6, 7.9, -2.8]}, "relaxation_volume_Å3": {"r²SCAN": 25.6, "HSE06": 25.4, "PBEsol": 24.4}, "relaxation_volume_with_the_Fermi_level_at_the_conduction_band_Å3": {"r²SCAN": 21.8, "HSE06": 19.6, "PBEsol": 19.7}}, "hop": {"largest_moves_between_its_ends": "C by (-0.9, 0.0, 0.5) Å", "barrier_eV": {"r²SCAN": 2.03, "HSE06": 2.01, "PBEsol": 1.83}, "migration_dipole_eV": {"r²SCAN": [3.7, -8.2, 19.3, 4.1, 8.7, -3.2], "HSE06": [4.6, -10.9, 20.8, 4.8, 8.3, -2.7], "PBEsol": [5.3, -11.5, 21.0, 4.6, 7.9, -2.8]}, "migration_volume_Å3": {"r²SCAN": 3.7, "HSE06": 3.6, "PBEsol": 3.7}, "slopes_of_the_barrier": {"meV_per_%_of_biaxial_strain": {"(0 0 1)": {"r²SCAN": 130, "HSE06": 156, "PBEsol": 163}}, "meV_per_%_of_strain_under_uniaxial_stress": {"[1 0 0]": {"r²SCAN": -37, "HSE06": -56, "PBEsol": -82}, "[1 1 0]": {"r²SCAN": 154, "HSE06": 162, "PBEsol": 179}, "[0 1 0]": {"r²SCAN": -29, "HSE06": -2, "PBEsol": -34}}}, "classical_rates_with_an_assumed_prefactor_of_1e13_per_s": {"at_400_°C": {"log10_of_hops_per_s": {"r²SCAN": -2.2, "HSE06": -2.0, "PBEsol": -0.7}, "factor_at_1_GPa_of_pressure": {"r²SCAN": 0.67, "HSE06": 0.68, "PBEsol": 0.67}, "range_of_the_methods_in_decades": 1.5}}}, "agreement_of_the_methods": "Each of the defect's volumes and slopes has 3 methods. Of the 9 that aren't close to zero, they agree on every sign, and their range is a median 12% of the largest size.", "series_in_r²SCAN": {"hydrostatic_pressure": {"volume_change_%": [-1.5, 0.0, 1.5], "pressure_GPa": [3.11, 0.0, -2.89], "lowest_form": {"mean_distance_from_C_to_its_3_nearest_O_Å": [1.277, 1.277, 1.278]}, "saddle": {"mean_distance_from_C_to_its_3_nearest_O_Å": [1.331, 1.33, 1.329]}, "barrier_eV": [2.102, 2.031, 1.963]}, "biaxial_strain_on_(0 0 1)": {"strain_%": [-2.0, -1.0, 0.0, 1.0, 2.0], "stress_GPa": [-9.87, -4.75, 0.0, 4.41, 8.51], "volume_change_per_unit_strain": 1.56, "lowest_form": {"mean_distance_from_C_to_its_3_nearest_O_Å": [null, 1.277, 1.277, 1.278, 1.278]}, "saddle": {"mean_distance_from_C_to_its_3_nearest_O_Å": [null, 1.329, 1.33, 1.329, 1.327]}, "barrier_eV": [null, 1.908, 2.031, 2.175, 2.327]}, "uniaxial_stress_along_[1 0 0]_unless_another_is_named": {"strain_%": [-1.0, 0.0, 1.0], "stress_GPa": [-2.92, 0.0, 3.09], "volume_change_per_unit_strain": 0.35, "lowest_form": {"direction": ["[1 1 0]", null, "[1 0 0]"], "mean_distance_from_C_to_its_3_nearest_O_Å": [1.277, 1.277, 1.277]}, "saddle": {"direction": ["[1 1 0]", null, "[1 0 0]"], "mean_distance_from_C_to_its_3_nearest_O_Å": [1.33, 1.33, 1.331]}, "barrier_eV": [2.048, 2.031, 2.114]}}, "run_times": ["r²SCAN relaxation and search for lower states of the perfect supercell, in the DFT code (160 atoms): 339 s on 8 vCPUs (AMD EPYC).", "r²SCAN relaxation and search for lower states, in the DFT code (161 atoms): 214 s on 8 vCPUs (AMD EPYC).", "r²SCAN relaxations and searches for lower states under strain of the perfect supercell, in the DFT code, 4 runs (160 atoms): 477 to 950 s each on 8 vCPUs (AMD EPYC).", "r²SCAN relaxations and searches for lower states under strain, in the DFT code (161 atoms): 1,482 s on 8 vCPUs (Intel Xeon).", "r²SCAN saddle search and search for lower states, in the DFT code (161 atoms): 6,496 s on 8 vCPUs (Intel Xeon).", "r²SCAN saddle searches and searches for lower states under strain, in the DFT code (161 atoms): 2,889 s on 8 vCPUs (AMD EPYC).", "HSE06 relaxation and search for lower states of the perfect supercell, in the DFT code (160 atoms): 37 s on one H200.", "HSE06 relaxation and search for lower states, in the DFT code (161 atoms): 32 s on one H100.", "HSE06 saddle search and search for lower states, in the DFT code (161 atoms): 97 s on one H100.", "PBEsol relaxation and search for lower states of the perfect supercell, in the DFT code (160 atoms): 165 s on 8 vCPUs (AMD EPYC).", "PBEsol relaxation and search for lower states, in the DFT code (161 atoms): 96 s on 8 vCPUs (AMD EPYC).", "PBEsol saddle search and search for lower states, in the DFT code (161 atoms): 159 s on 8 vCPUs (AMD EPYC)."]}